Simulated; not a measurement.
{"formula": "C14H32Gd2O28", "space_group": "P-1", "property": "Bader charges", "method": {"name": "r²SCAN+rVV10, with Bader's analysis of the density", "program": "our DFT code", "known_error": "In our tests on over 100 crystals, our DFT code's and VASP's mean charges of an element differed by 0.01 e in the median, and by about 0.3 e at most, in perchlorates, where our DFT code's match a calculation with all the electrons."}, "notes": ["Sites are numbered by element in the order of the structure's list, and are given only where an element's atoms differ by 0.05 e or more.", "A Bader charge is not an oxidation state: in a salt it's usually smaller, and in an alloy it also counts how the atoms share the space.", "Our own script averages the atoms' charges, and gives any maximum of the density on a bond between two like atoms of a non-metal or metalloid to those atoms.", "The remaining notes are on the crystal's structure and ground state.", "The gap in r²SCAN+rVV10 is typically 20 to 30% too narrow, by our tests.", "r²SCAN+rVV10 can choose the wrong magnetic order, or give one to a crystal that really has none."], "caution": "The crystal's structure or ground state is in some doubt; see the notes after the results.", "structure": {"cell": {"a": 6.078, "b": 8.679, "c": 12.982, "alpha": 100.67, "beta": 101.69, "gamma": 96.91}, "sites": [["Gd", "2i", 0.2511, 0.2226, 0.224], ["H", "2i", 0.0613, 0.7514, 0.426], ["H", "2i", 0.1552, 0.64, 0.9976], ["H", "2i", 0.1173, 0.3554, 0.789], ["H", "2i", 0.1757, 0.1136, 0.6848], ["H", "2i", 0.1807, 0.9272, 0.3149], ["H", "2i", 0.1663, 0.3183, 0.4538], ["H", "2i", 0.2138, 0.5189, 0.0688], ["H", "2i", 0.2522, 0.9831, 0.5191], ["H", "2i", 0.3003, 0.591, 0.5005], ["H", "2i", 0.3697, 0.495, 0.7435], ["H", "2i", 0.2843, 0.4559, 0.8942], ["H", "2i", 0.3501, 0.758, 0.8579], ["H", "2i", 0.366, 0.2231, 0.8741], ["H", "2i", 0.4232, 0.3087, 0.6027], ["H", "2i", 0.46, 0.2082, 0.0306], ["H", "2i", 0.4656, 0.8965, 0.1112], ["C", "2i", 0.0511, 0.9297, 0.0185], ["C", "2i", 0.0795, 0.9527, 0.5302], ["C", "2i", 0.0906, 0.991, 0.6508], ["C", "2i", 0.2324, 0.8842, 0.7073], ["C", "2i", 0.2488, 0.5952, 0.2896], ["C", "2i", 0.3964, 0.5109, 0.4591], ["C", "2i", 0.4653, 0.576, 0.3668], ["O", "2i", -0.0023, 0.7979, 0.9534], ["O", "2i", 0, 0.2134, 0.5105], ["O", "2i", 0.1313, 0.0305, 0.3292], ["O", "2i", 0.1354, 0.7967, 0.7577], ["O", "2i", 0.158, 0.7165, 0.313], ["O", "2i", 0.1686, 0.4847, 0.2085], ["O", "2i", 0.1809, 0.9588, 0.1108], ["O", "2i", 0.2573, 0.5639, 0.0116], ["O", "2i", 0.2607, 0.3607, 0.4086], ["O", "2i", 0.2793, 0.3867, 0.8231], ["O", "2i", 0.3893, 0.1275, 0.9027], ["O", "2i", 0.4267, 0.5399, 0.6862], ["O", "2i", 0.4349, 0.8915, 0.6988], ["O", "2i", 0.4948, 0.2547, 0.1095]], "relaxed_in": "r²SCAN+rVV10", "starting_structure": "a measured one from the Crystallography Open Database"}, "values": {"mean_charges_e": {"Gd": 2.3, "H": 0.49, "C": 1.04, "O": -1.25}, "charges_of_unlike_sites_e": {"H1": 0.64, "H2": 0.62, "H3": 0.62, "H4": 0.08, "H5": 0.65, "H6": 0.66, "H7": 0.61, "H8": 0.06, "H9": 0.07, "H10": 0.65, "H11": 0.66, "H12": 0.64, "H13": 0.63, "H14": 0.06, "H15": 0.65, "H16": 0.62, "C1": 1.76, "C2": 0.51, "C3": 0.5, "C4": 1.78, "C5": 1.73, "C6": 0.52, "C7": 0.51, "O1": -1.26, "O2": -1.2, "O3": -1.19, "O4": -1.27, "O5": -1.3, "O6": -1.27, "O7": -1.28, "O8": -1.22, "O9": -1.22, "O10": -1.26, "O11": -1.24, "O12": -1.2, "O13": -1.29, "O14": -1.29}, "mean_basin_volumes_Å3": {"Gd": 13.6, "H": 2.9, "C": 5.5, "O": 15.8}}, "ground_state": {"method": "r²SCAN+rVV10", "program": "our DFT code", "energy_above_hull_meV_per_atom": 91, "magnetic_order": "ferromagnetic", "kind_of_order_is_decided_in_this_method": false}, "notes_on_the_results": {"notes": ["The basins leave out 2% of the cell, where the density is under 0.001 electrons per bohr³.", "The remaining notes are on the crystal's structure and ground state.", "The magnetic order is undecided, since the lowest states are too close to rank with confidence."]}, "run_times": {"this_property": ["Our DFT code, r²SCAN+rVV10 single point with Bader charges (76 atoms, 72 k-points, spin-polarised): 3.2 min on 16 vCPUs (AMD EPYC)."]}}